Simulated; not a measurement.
{"formula": "ZnGa4As4S", "space_group": "R3m", "property": "lattice thermal conductivity", "of": {"temperature_K": 300}, "method": {"name": "the phonons' Boltzmann equation with three-phonon, four-phonon and isotope scattering, and wave-like tunnelling between branches, on forces from r²SCAN", "program": "The DFT code, phono3py 4.13 and FourPhonon 1.3, with our own scripts for the force constants", "known_error": "In our test of r²SCAN near 300 K on 44 crystals that are bonded in three dimensions, it lay typically 13% above single crystals' measured values and 50% above polycrystals', and one in ten was off by a factor of 2."}, "notes": ["The crystal is taken as perfectly ordered, and any mixing of its elements on one kind of site, as in a solid solution, would usually lower the conductivity, and greatly if their masses differ widely.", "The conductivity is a mean over directions, for the perfect lattice as it is at 0 K, whether or not that survives to this temperature.", "The force constants were fitted to the forces in 142 randomly displaced supercells, with Born charges found by perturbation theory with r²SCAN.", "The strongest bonds set the cubic forces' share, which says little of a loosely held atom.", "The carriers' medians are weighted by the heat that each mode carries, and that of the free path needn't be the product of the other two. These medians follow whichever modes still carry the heat, so more scattering can raise them.", "Branches are counted from the lowest at each wavevector.", "The phonons' mesh has 867 wavevectors, and a listed mode's share of the heat is that of all its equivalent wavevectors together. The modes nearest Γ also stand for the longer waves that the mesh misses, so their shares, and those of the lowest frequencies, depend on the mesh.", "Tunnelling between branches is in the conductivity, and is left out of the shares of the heat and of the medians.", "The grains' walls are taken to scatter every phonon. The values by axis within one grain have the bulk crystal's tunnelling.", "An element's sites are numbered in the order in which the structure lists them.", "Wavevectors q are in the reciprocal axes of the conventional cell."], "structure": {"cell": {"a": 3.977, "c": 48.6}, "sites": [["Zn", "3a", 0, 0, 0], ["Ga", "3a", 0, 0, 0.1994], ["Ga", "3a", 0, 0, 0.3978], ["Ga", "3a", 0, 0, 0.6003], ["Ga", "3a", 0, 0, 0.7985], ["As", "3a", 0, 0, 0.1486], ["As", "3a", 0, 0, 0.5496], ["As", "3a", 0, 0, 0.7477], ["As", "3a", 0, 0, 0.9505], ["S", "3a", 0, 0, 0.3501]], "relaxed_in": "r²SCAN", "starting_structure": "a calculated one, made by putting other elements into a structure from the Materials Project or the Crystallography Open Database and relaxing it with the learned potential PET-OMat"}, "values": {"conductivity_W_per_m_K": 20, "conductivity_by_axis_W_per_m_K": {"a": 22, "b": 22, "c": 17}, "isotopically_pure_conductivity_W_per_m_K": 21, "conductivity_in_100_nm_grains_W_per_m_K": 8.4, "conductivity_by_axis_within_one_100_nm_grain_W_per_m_K": {"a": 9.6, "b": 9.6, "c": 6.0}, "frequency_below_which_heat_is_carried_in_100_nm_grains_cm-1": {"50%": 76, "90%": 147}, "percent_of_heat_by_the_lowest_three_branches_in_100_nm_grains": 36, "lattice_thermal_diffusivity_mm2_per_s": 12, "isochoric_heat_capacity_MJ_per_m3_K": 1.73, "heat_carriers": {"median_free_path_nm": 190, "median_speed_km_per_s": 2.6, "median_lifetime_ps": 75, "percent_of_heat_capacity_that_carries_half_the_heat": 1.2}, "frequency_below_which_heat_is_carried_cm-1": {"50%": 49, "90%": 110}, "percent_of_heat_by_frequency_cm-1": {"0 to 20": 9, "20 to 40": 26, "40 to 60": 25, "60 to 80": 15, "80 to 100": 10, "100 to 120": 6, "120 to 140": 2, "over 140": 5}, "percent_of_heat_by_branch": {"1": 26, "2": 18, "3": 12, "4": 6, "5": 9, "6": 2, "7 to 30": 26}, "modes_that_carry_the_most_heat": [{"branch": 3, "at": "q = (1/17, 0, 0)", "equivalent_wavevectors": 6, "frequency_cm-1": 31, "speed_km_per_s": 5.3, "lifetime_ps": 160, "percent_of_heat": 4.5}, {"branch": 1, "at": "q = (1/17, 0, 0)", "equivalent_wavevectors": 6, "frequency_cm-1": 15, "speed_km_per_s": 2.9, "lifetime_ps": 470, "percent_of_heat": 4.1}, {"branch": 2, "at": "q = (1/17, 0, 0)", "equivalent_wavevectors": 6, "frequency_cm-1": 17, "speed_km_per_s": 3.1, "lifetime_ps": 340, "percent_of_heat": 3.2}, {"branch": 1, "at": "q = (0, 1/17, 1)", "equivalent_wavevectors": 6, "frequency_cm-1": 21, "speed_km_per_s": 2.3, "lifetime_ps": 500, "percent_of_heat": 2.9}, {"branch": 5, "at": "q = (0, 1/17, 1)", "equivalent_wavevectors": 6, "frequency_cm-1": 46, "speed_km_per_s": 4.9, "lifetime_ps": 98, "percent_of_heat": 2.5}, {"branch": 4, "at": "q = (1/17, 0, 1)", "equivalent_wavevectors": 6, "frequency_cm-1": 43, "speed_km_per_s": 4.2, "lifetime_ps": 120, "percent_of_heat": 2.3}, {"branch": 1, "at": "q = (1/17, 1/17, 1)", "equivalent_wavevectors": 12, "frequency_cm-1": 35, "speed_km_per_s": 3.1, "lifetime_ps": 130, "percent_of_heat": 2.0}, {"branch": 1, "at": "q = (1/17, 0, 1)", "equivalent_wavevectors": 6, "frequency_cm-1": 27, "speed_km_per_s": 3.1, "lifetime_ps": 190, "percent_of_heat": 2.0}], "heat_capacity_weighted_anharmonic_linewidth_percent_of_frequency": 1.0, "cubic_forces_at_classical_thermal_displacements_percent_of_harmonic": 17, "four_phonon_percent_of_heat_carrying_phonons_scattering": 9, "tunnelling_percent_of_conductivity": 1}, "ground_state": {"method": "r²SCAN", "program": "dft", "energy_above_hull_meV_per_atom": 22, "magnetic_order": "none"}, "notes_on_the_results": {"notes": ["The conductivity would be 11% higher without four-phonon scattering, and 2% lower in the relaxation-time approximation.", "Our own correction for the longest sound waves, which phono3py's mesh samples poorly, gives 12% of the conductivity.", "By the fitted force constants, the lowest optical mode at Γ is 45 cm⁻¹, moving the atoms mostly perpendicular to c, with 50% of its kinetic energy on As (20% on As3 and 17% on As4) and 49% on Ga (19% on Ga2 and 18% on Ga3); and the lowest mode of the waves that double the cell, at q = (0, 0, 3/2), is 25 cm⁻¹, moving the atoms mostly perpendicular to c, with 51% of its kinetic energy on As (18% on As1 and 17% on As2) and 49% on Ga (17% on Ga4 and 17% on Ga1). Under 40 cm⁻¹ the fit can be off by tens of cm⁻¹, and can hide a weak instability.", "A separate calculation of its harmonic spectrum, by frozen waves, found no imaginary mode at its own wavevectors.", "The remaining notes are on the crystal's structure and ground state.", "At its size, the gap in r²SCAN is typically 20 to 40% too narrow, by our tests, and can be under half the real one."]}, "run_times": {"this_property": ["Drawing of randomly displaced supercells: 1 s on 4 vCPUs (AMD EPYC).", "r²SCAN single point, 44 runs: from 10 s (50 atoms, 6 k-points) to 51 s (50 atoms, 24 k-points) on 16 vCPUs (AMD EPYC), summing to 12 min.", "r²SCAN single point, 102 runs: from 22 s (30 atoms, 9 k-points) to 51 s (50 atoms, 4 k-points) on 4 vCPUs (AMD EPYC), summing to 59 min.", "r²SCAN DFPT permittivity and Born charges with their ground state (10 atoms, 121 k-points, 484-point k-mesh for the density and further k-points of its own for the field's response): 2.3 min on 16 vCPUs (AMD EPYC).", "phono3py and FourPhonon, phonon Boltzmann transport with three-phonon scattering and randomly sampled four-phonon processes, after a fit of force constants to given forces (10 atoms, 867 three-phonon q-points): 2.7 min on 16 vCPUs (Intel Xeon).", "Together these used 8.5 vCPU-hours."]}}